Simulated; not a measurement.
{"formula": "Y3FeSe", "space_group": "P2_1/m", "property": "relaxed structure and formation energy", "method": {"name": "r²SCAN", "program": "dft", "known_error": "On magnetic metals in our tests, it missed measured formation enthalpies by 0.08 eV per atom and volumes by 2% on average. Its competing phases and elements may have used any of our builds. Put on one zero, their energies agreed within 0.13 meV per atom in nine of ten, but about one magnetic run in fifty ended in another state."}, "notes": ["A learned potential took the relaxation's first steps, and DFT finished it. No distortion of lower symmetry was looked for, except any that an order of spins or orbitals brings, so the crystal may be unstable against one.", "The hull is built from a list of measured and predicted phases of these elements, in the same method. Most of those were relaxed by a learned potential and then loosely by DFT, which in a few left the potential's cell as it was.", "In our tests the cohesive energies of 22 transition metals missed by 0.4 eV per atom on average, and a compound carries its elements' errors in proportion.", "The states at the Fermi level are averaged over about 0.1 eV.", "A label such as Y1 counts that element's sites, in the structure's order.", "Our list of phases has no other structure of this formula, so none was compared.", "r²SCAN can give a metal moments that are too large, or that the real one lacks, and can choose the wrong order."], "structure": {"cell": {"a": 8.433, "b": 3.738, "c": 8.461, "beta": 110.19}, "sites": [["Y", "2e", 0.0787, 0.25, 0.2464], ["Y", "2e", 0.3048, 0.25, 0.9559], ["Y", "2e", 0.6582, 0.25, 0.3876], ["Fe", "2e", 0.071, 0.25, 0.5833], ["Se", "2e", 0.6335, 0.25, 0.736]], "relaxed_in": "r²SCAN", "before_relaxation": {"source": "a calculated one from the Alexandria database", "space_group": "P2_1/m", "cell": {"a": 8.015, "b": 3.851, "c": 8.265, "beta": 108.19}, "sites": [["Y", "2e", 0.082, 0.25, 0.2389], ["Y", "2e", 0.3112, 0.25, 0.9349], ["Y", "2e", 0.662, 0.25, 0.4044], ["Fe", "2e", 0.0477, 0.25, 0.551], ["Se", "2e", 0.6196, 0.25, 0.7642]]}}, "values": {"formation_energy_eV_per_atom": -0.726, "energy_above_hull_meV_per_atom": 86, "cohesive_energy_eV_per_atom": 4.64, "band_gap_eV": 0.0, "states_at_fermi_level_per_eV_per_atom": 0.52, "unenhanced_sommerfeld_coefficient_mJ_per_K2_per_mol_of_atoms": 1.22, "density_g_per_cm3": 5.33, "volume_Å3_per_atom": 25.03, "magnetic_order": "antiferromagnetic", "kind_of_order_is_decided_in_this_method": true, "net_moment_μB_per_formula_unit": 0.0, "dimensions_of_bonding": 3, "is_polar": false, "nearest_neighbours_Å": {"Fe–Fe": 2.4, "Y–Fe": 2.87, "Y–Se": 2.98}, "neighbours": {"Y1": "3 Fe (1 at 2.87 and 2 at 2.90 Å), 2 Se at 3.03 Å and 7 Y at 3.59 to 3.74 Å", "Y2": "1 Fe at 3.09 Å, 3 Se (2 at 3.10 and 1 at 3.83 Å) and 10 Y at 3.56 to 3.84 Å", "Y3": "3 Fe (2 at 2.89 and 1 at 3.30 Å), 3 Se (2 at 2.98 and 1 at 3.03 Å) and 7 Y at 3.56 to 3.84 Å", "Fe": "2 Fe at 2.40 Å (102° apart) and 7 Y at 2.87 to 3.30 Å", "Se": "8 Y (7 at 2.98 to 3.10 and 1 at 3.83 Å)"}, "lowest_mixture_of_other_formulas": [{"formula": "Y3Se2", "space_group": "R-3m", "share_of_atoms": 0.5, "formation_energy_eV_per_atom": -1.616, "structure_is_from": "Alexandria"}, {"formula": "Y6Fe23", "space_group": "Fm-3m", "share_of_atoms": 0.252, "formation_energy_eV_per_atom": -0.017, "structure_is_from": "the Materials Project"}, {"formula": "Y", "share_of_atoms": 0.248}], "energy_above_that_mixture_meV_per_atom": 86}, "notes_on_the_results": {"notes": ["Through its 2 Se, Y1 shares edges with 2 Y, and corners with 10 Y (Y–Se–Y 74 to 163°). Through their 3 Se, Y2 and Y3 each share edges with 4 Y, and corners with 13 Y (Y–Se–Y 61 to 163°). That count leaves out Fe.", "The formation energy is relative to hcp Y (ferromagnetic in r²SCAN, unlike the real metal; the moments lower that metal by about 40 meV per Y atom), ferromagnetic bcc Fe and trigonal Se."]}, "run_times": {"relaxation_and_ground_state": ["The learned potential PET-OMat, first guess at the structure, which DFT may not use (10 atoms): 7 s on 4 vCPUs (Intel Xeon).", "r²SCAN single point, 2 runs (10 atoms): 15 s (168 k-points, light settings) and 19 s (36 k-points, spin-polarised) on 4 vCPUs (AMD EPYC).", "r²SCAN single point, 15 runs (spin-polarised): from 15 s (10 atoms, 168 k-points, light settings) to 64 s (20 atoms, 198 k-points) on 16 vCPUs, summing to 6.8 min.", "r²SCAN relaxation, 3 runs (spin-polarised): from 18 s (10 atoms, 150 k-points, 5 steps) to 58 s (10 atoms, 168 k-points, 10 steps) on 16 vCPUs (AMD EPYC), summing to 2.1 min.", "r²SCAN single point with band energies (20 atoms, 198 k-points, bands at 144 k-points, spin-polarised): 2.2 min on 16 vCPUs (AMD EPYC).", "Together these used 3.0 vCPU-hours."]}}